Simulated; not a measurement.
{"formula": "MoPt2GeSi2", "space_group": "Pmc2_1", "property": "plasma frequency and Fermi velocity", "method": {"name": "r²SCAN", "program": "The DFT code and BoltzTraP2 26.3.1", "known_error": "In our tests on 28 metals, its plasma frequencies missed the measured ones by 13% in the median and were mostly too high, most of all in the magnets Fe and FeSn, at 1.7 and 2.6 times the measured."}, "notes": ["BoltzTraP2 interpolated the bands from 204 irreducible k-points. The sums over the Fermi surface are at 300 K, without spin–orbit coupling. The plasma frequency is Drude's, unscreened. All electrons are taken to have one mean free path λ, which isn't calculated. Correlations that make electrons heavier are left out."], "values": {"plasma_frequency_eV": 3.5, "rms_fermi_velocity_1e5_m_per_s": 6.05, "resistivity_times_mean_free_path_1e-16_ohm_m2": 25.3, "lowest_plasma_frequency_eV": 2.51, "highest_plasma_frequency_eV": 3.99, "resistivity_times_mean_free_path_along_best_axis_1e-16_ohm_m2": 20.6, "resistivity_times_mean_free_path_along_worst_axis_1e-16_ohm_m2": 45.9}, "structure": {"cell": {"a": 3.511, "b": 9.318, "c": 5.556}, "sites": [["Mo", "2a", 0, 0.1015, 0], ["Pt", "2a", 0, 0.2124, 0.4893], ["Pt", "2b", 0.5, 0.4696, 0.5008], ["Ge", "2b", 0.5, 0.2754, 0.8176], ["Si", "2a", 0, 0.377, 0.1635], ["Si", "2b", 0.5, 0.0648, 0.3256]], "relaxed_in": "r²SCAN", "starting_structure": "a calculated one from the Open Quantum Materials Database"}, "ground_state": {"method": "r²SCAN", "program": "dft", "energy_above_hull_meV_per_atom": 5, "magnetic_order": "none"}, "notes_on_the_results": {"notes": ["The plasma frequency is 3.99 eV along a, 3.82 along c and 2.51 along b, with a root mean square of 3.50. On their own k-mesh, these sums have 0.19 states per eV and atom at the Fermi level.", "The resistivity times λ is 20.6 × 10⁻¹⁶ Ω m² along c, 20.8 along a and 45.9 along b, with a harmonic mean of 25.3."]}, "run_times": {"this_property": ["r²SCAN single point with band energies, 3 runs (12 atoms, 240 k-points): from 13 s (bands at 90 k-points) to 31 s (bands at 320 k-points) on 16 vCPUs (AMD EPYC), summing to 65 s.", "BoltzTraP2, band interpolation and Boltzmann transport, 2 runs (12 atoms, 4 bands): 5 s (90 irreducible k-points) and 7 s (204 irreducible k-points) on 4 vCPUs (Intel Xeon).", "Together these used 18 vCPU-minutes."]}}